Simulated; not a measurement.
{"formula": "LiGaO2", "space_group": "R-3m", "property": "orbital make-up of the electronic states", "method": {"name": "r²SCAN, with Löwdin's projections of the states", "program": "our DFT code", "known_error": "In our tests on 61 crystals, our DFT code and VASP agreed within 0.05 eV on a centre and 1 point on a share nine times in ten, but another choice of orbitals often changes a share by 10 to 60% of itself, and typically moves a centre by 0.1 eV, or by 0.3 for an early metal's d and 0.7 for a metal's p."}, "notes": ["Our DFT code projects the states on free atoms' orbitals, made orthogonal by Löwdin's method, and our own script averages over energy, so counts and shares are approximate.", "A shell's centre is the mean energy of the middle 80% of its filled states, over all its element's atoms, and its marks are the means around their 10% and 90% points. Its count includes its share of the bonds, so a formally empty shell has one too.", "What a shell has below the lowest energy that is counted, as in the 2s bands of N, O and F, is left out, so its count can be short.", "Energies are from the valence-band top, and states are counted down to −12 eV, or −17 for Ga 4s. A shell may have gaps between its marks, so its centre is a mean and needn't be a level. Weight in a distant band can pull a mark far out, and the centre too.", "The shares of the highest filled and the lowest empty state are means over any states that are degenerate with them. Those within 0.3 eV can differ, since a flatter band nearby can outweigh that state.", "The remaining notes are on the crystal's structure and ground state.", "The measured crystal that matches it was made under high pressure, and may be only metastable at normal pressure.", "A real form can lie above another if it is made at high pressure or temperature. DFT can also misrank two forms, as r²SCAN puts rutile above anatase, and hcp Co above bcc.", "The gap in r²SCAN is typically 20 to 30% too narrow, by our tests."], "caution": "Some of these results are doubtful; see the notes after them.", "values": {"filled_shells": {"Ga 4s": {"electrons_per_atom": 0.5, "centre_eV": -5.17, "lower_mark_eV": -5.7, "upper_mark_eV": -3.8}, "Ga 4p": {"electrons_per_atom": 0.7, "centre_eV": -3.19, "lower_mark_eV": -4.7, "upper_mark_eV": -1.4}, "O 2p": {"electrons_per_atom": 5.1, "centre_eV": -1.94, "lower_mark_eV": -4.9, "upper_mark_eV": -0.3}}, "shares_within_0.3_eV_of_the_valence_band_top_percent": {"O 2p": 97, "the rest": 3}, "shares_within_0.3_eV_of_the_conduction_band_bottom_percent": {"Ga 4s": 24, "O 2p": 11, "Ga 4p": 1, "the rest": 64}, "shares_of_the_highest_filled_state_percent": {"O 2p": 98, "the rest": 2}, "shares_of_the_lowest_empty_state_percent": {"Ga 4s": 24, "O 2p": 8, "the rest": 68}}, "structure": {"cell": {"a": 2.908, "c": 14.408}, "sites": [["Li", "3a", 0, 0, 0], ["Ga", "3b", 0, 0, 0.5], ["O", "6c", 0, 0, 0.2415]], "relaxed_in": "r²SCAN", "starting_structure": "a measured one from the Crystallography Open Database"}, "ground_state": {"method": "r²SCAN", "program": "our DFT code", "energy_above_hull_meV_per_atom": 38, "magnetic_order": "none"}, "notes_on_the_results": {"notes": ["The rest of the states lies in shells that aren't named, such as most elements' outer s, or in no orbital, as between the atoms. At the conduction-band bottom it is so large that the named shells are a poor description. Most metals' empty p shells aren't projected on, so their neighbours' counts and shares take in part of that weight.", "The remaining notes are on the crystal's structure and ground state.", "The crystal lies 38 meV per atom above another structure of this formula, a measured one (COD 1526802) in space group Pna2_1."]}, "run_times": {"this_property": ["Our DFT code, r²SCAN single point with density of states (4 atoms, 10×10×10 k-mesh, 22×22×22 k-mesh for the density of states): 13 s on 4 vCPUs (AMD EPYC)."]}}